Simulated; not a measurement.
{"material": "amorphous SiO₂/largely crystalline HfO₂ with an oxide layer of Hg", "family": "dipole layers between amorphous silica and largely crystalline hafnia", "design": {"dopant": "Hg", "codopant": null, "share": 50}, "added_cations_1e14_per_cm2": {"Hg": 7.26}, "method": "Learned potentials made this structure. NEP89 quenched the two films, and PET-MAD relaxed them, and then, with every mass set to 25 u, melted the middle of the stack at 5000 K, held it at 3200 K for 4.5 ps, cooled it to 1400 K in 9 ps and then to 100 K, and relaxed it. r²SCAN at 500 eV (PAW, Γ point, dipole correction) then relaxed it for up to 12 steps, towards 0.12 eV/Å. Atoms tagged 0 stayed where the potentials put them, and those tagged 2 moved as one body. The undoped stacks' and crystalline oxides' values were calculated beforehand in the DFT code, with the same PAW files. A threshold shift is the vacuum step of a blank, which is the same stack with a layer of HfO₂, less this stack's.", "check_against_measurements": "This method missed its check: for six elements, differences between mean shifts were 0.32 V off, where 0.25 was allowed and predicting no change gives 0.44. That supports a large change's direction, and not its size. The other quantities are unchecked. No measured shift was compared for Hg.", "limits": "There is no silicon channel, gate metal or fixed charge, and the layer was put at the interface by hand. The potentials have no explicit long-range electrostatics. PET-MAD's energies favour large dipoles more than r²SCAN's do, so it probably exaggerates differences between layers. The slab's free faces can set its gap. The melt's height is fixed by an assumed volume for each oxide, which the added thickness mostly repeats.", "note": "This is one small glass. Its step scatters from glass to glass by 0.6 to 1.2 V, depending on the layer, so only the mean of many is a prediction. A state's shares are as the DFT code divides it among the atoms, and another division would give other shares.", "zero_of_the_shifts": "The blank only adds HfO₂ to HfO₂, which should shift nothing, yet its vacuum step lies 0.26 ± 0.05 V from that of the stack with no layer, for an unknown cause. So the zero of these shifts is unsure by about that much, and those from the blank were mostly more negative than the measured ones.", "r2SCAN": {"vacuum_step_hafnia_less_silica_eV": -0.853, "slab_gap_eV": 1.633, "highest_filled_state_shares": {"O": 0.88, "Si": 0.0, "Hf": 0.01, "Hg": 0.11}, "lowest_empty_state_shares": {"O": 0.5, "Si": 0.01, "Hf": 0.04, "Hg": 0.45}, "threshold_shift_V": -0.837, "largest_force_left_eV_per_angstrom": 0.064, "dopants": {"Hg": {"effective_coordination_number": 2.52, "oxygen_bond_angstrom": 2.155, "share_of_its_oxygens_on_Si": 0.33, "share_of_its_oxygens_on_Hf": 0.67}}, "Si_O_Si_bridges": 45, "oxygens_on_one_Si": 6, "O_O_bonds": 1}, "structure_from_the_learned_potentials": {"cell_angstrom": [10.5, 10.5, 29.0], "elements": "O O O O O O O O O Si O O Si Si O Si Si Si O O O O O O O Si O O O O O Si O O O O O O O O O O Si Si Si O Si O O O Si O O O Si Si O O Si Si Si O Si O Si Si O O Si O Si Si O Hf O O O O O O O Hf Hf O O O Hf Hf O Hf O O O Hf Hf O Hf O O O Hf O O O O O O Hf O O O O Hf O O Hf O Hf Hf O O O O Hf O Hf O O O O O Hf O Hf Hf O Hf Hf O Hf O Hf O O Hg Hg O O O Hg Hg Hg Hg O O Hg O O O Hg", "tags": "1001000100101011101011011101100011011110001100100000001011101111101100002221211212211121211222111111121212112122211111221221121112222212212221221111111111111111", "positions_angstrom": [[2.397, 2.402, 10.223], [7.977, 2.748, 6.824], [0.426, 9.484, 7.406], [1.8, 8.037, 11.601], [2.584, 2.646, 5.697], [4.185, 0.449, 6.158], [9.515, 9.741, 5.22], [1.747, 5.919, 9.887], [2.039, 4.202, 7.723], [7.746, 1.691, 8.02], [1.879, 9.306, 13.972], [6.371, 1.012, 7.563], [3.274, 1.804, 8.993], [0.568, 9.525, 5.78], [5.869, 3.999, 13.154], [5.072, 4.313, 9.12], [0.47, 4.147, 12.781], [9.56, 9.828, 8.194], [6.524, 10.34, 10.091], [1.297, 8.131, 5.283], [6.345, 6.683, 11.487], [4.068, 0.542, 9.649], [8.597, 4.931, 5.583], [8.11, 8.582, 11.397], [7.52, 2.208, 9.538], [2.392, 1.912, 11.774], [0.085, 3.268, 6.195], [4.911, 8.08, 13.24], [5.019, 3.973, 10.706], [8.351, 9.051, 7.439], [9.152, 0.88, 8.024], [5.559, 10.349, 6.816], [3.824, 2.322, 12.459], [8.458, 6.194, 10.11], [2.138, 6.81, 7.458], [10.373, 9.579, 12.332], [9.838, 9.488, 9.732], [6.268, 1.858, 11.812], [1.332, 2.747, 12.644], [9.245, 4.48, 8.167], [2.243, 1.184, 7.849], [7.773, 6.522, 7.534], [7.946, 6.982, 11.449], [2.141, 6.448, 11.375], [9.147, 3.828, 6.658], [1.614, 5.299, 5.4], [5.185, 3.059, 12.012], [8.038, 7.598, 5.197], [1.598, 0.23, 5.447], [6.657, 4.666, 8.794], [1.607, 3.85, 6.205], [4.051, 5.562, 8.716], [10.165, 6.702, 6.563], [6.602, 9.758, 5.676], [7.2, 1.153, 10.724], [1.216, 6.734, 6.123], [0.063, 4.309, 14.333], [3.743, 6.345, 11.61], [5.086, 9.785, 9.599], [2.69, 1.112, 6.28], [4.928, 7.451, 11.742], [1.389, 5.463, 12.411], [9.234, 9.706, 11.206], [4.674, 8.594, 10.603], [1.51, 9.419, 12.412], [8.066, 5.465, 8.714], [4.385, 2.929, 8.484], [8.568, 0.663, 11.421], [8.619, 6.443, 6.161], [5.19, 9.317, 8.048], [2.451, 5.576, 8.471], [8.099, 9.102, 5.827], [5.52, 3.905, 21.986], [4.051, 7.406, 23.373], [2.755, 2.159, 23.748], [9.298, 5.67, 19.722], [5.197, 9.155, 23.798], [6.774, 5.624, 20.073], [9.652, 0.446, 17.98], [8.05, 3.907, 21.796], [9.323, 9.071, 19.712], [6.637, 5.655, 22.276], [1.386, 2.159, 22.273], [10.145, 9.01, 15.748], [0.659, 2.129, 16.065], [9.571, 3.54, 17.796], [1.388, 9.157, 22.271], [9.356, 3.712, 15.796], [10.448, 2.155, 23.8], [2.747, 0.194, 19.653], [6.316, 7.47, 18.261], [2.756, 9.16, 23.746], [2.754, 5.662, 23.747], [4.051, 0.406, 23.376], [8.418, 3.931, 19.579], [1.831, 2.12, 20.07], [2.736, 4.112, 19.618], [1.817, 3.614, 17.978], [8.921, 7.599, 17.726], [4.584, 0.718, 19.013], [5.657, 9.368, 18.672], [2.801, 7.407, 21.788], [1.517, 9.185, 20.21], [5.195, 5.655, 23.798], [8.752, 6.51, 12.778], [8.005, 5.658, 23.752], [6.968, 3.909, 18.039], [5.841, 2.167, 18.363], [0.27, 3.908, 21.986], [3.856, 8.839, 19.254], [0.272, 7.408, 21.985], [10.449, 9.157, 23.798], [9.301, 7.407, 23.378], [6.819, 9.251, 20.185], [9.553, 2.159, 19.906], [5.573, 5.481, 18.356], [8.402, 5.65, 15.948], [10.362, 8.958, 17.798], [4.049, 3.905, 23.376], [8.051, 0.407, 21.794], [7.753, 4.792, 14.964], [8.007, 2.159, 23.753], [8.052, 7.406, 21.794], [0.441, 2.068, 18.341], [1.538, 5.633, 20.199], [6.638, 2.158, 22.278], [3.786, 5.966, 19.079], [6.967, 2.138, 20.084], [4.583, 3.608, 18.977], [2.8, 0.408, 21.79], [5.522, 0.408, 21.986], [9.303, 0.406, 23.377], [0.272, 0.407, 21.982], [1.386, 5.659, 22.272], [2.393, 7.39, 19.569], [5.197, 2.156, 23.803], [6.638, 9.157, 22.276], [8.42, 0.422, 19.658], [5.524, 7.406, 21.985], [9.3, 3.906, 23.38], [8.006, 9.16, 23.751], [8.202, 7.28, 19.597], [2.798, 3.908, 21.792], [10.448, 5.658, 23.801], [7.895, 4.061, 12.559], [5.945, 3.533, 15.38], [6.974, 0.374, 18.082], [8.219, 2.177, 15.257], [1.737, 0.425, 17.986], [7.392, 8.116, 16.098], [1.038, 0.35, 15.038], [2.831, 2.352, 16.271], [7.802, 0.167, 15.529], [9.724, 3.94, 11.776], [1.378, 7.733, 17.962], [9.625, 7.666, 14.258], [5.112, 5.621, 16.377], [4.876, 2.045, 16.459], [2.134, 0.304, 11.81], [4.989, 6.83, 14.795]]}, "structure_after_r2SCAN": {"cell_angstrom": [10.5, 10.5, 29.0], "elements": "O O O O O O O O O Si O O Si Si O Si Si Si O O O O O O O Si O O O O O Si O O O O O O O O O O Si Si Si O Si O O O Si O O O Si Si O O Si Si Si O Si O Si Si O O Si O Si Si O Hf O O O O O O O Hf Hf O O O Hf Hf O Hf O O O Hf Hf O Hf O O O Hf O O O O O O Hf O O O O Hf O O Hf O Hf Hf O O O O Hf O Hf O O O O O Hf O Hf Hf O Hf Hf O Hf O Hf O O Hg Hg O O O Hg Hg Hg Hg O O Hg O O O Hg", "tags": "1001000100101011101011011101100011011110001100100000001011101111101100002221211212211121211222111111121212112122211111221221121112222212212221221111111111111111", "positions_angstrom": [[2.355, 2.307, 10.254], [7.977, 2.748, 6.824], [0.426, 9.484, 7.406], [1.749, 7.943, 11.677], [2.584, 2.646, 5.697], [4.185, 0.449, 6.158], [9.515, 9.741, 5.22], [1.73, 5.888, 9.886], [2.039, 4.202, 7.723], [7.746, 1.691, 8.02], [1.749, 9.182, 14.057], [6.371, 1.012, 7.563], [3.262, 1.78, 9.016], [0.568, 9.525, 5.78], [5.829, 3.968, 13.11], [5.065, 4.304, 9.114], [0.424, 4.043, 12.799], [9.56, 9.828, 8.194], [6.531, 10.296, 10.07], [1.297, 8.131, 5.283], [6.316, 6.669, 11.482], [4.07, 0.522, 9.654], [8.597, 4.931, 5.583], [8.1, 8.554, 11.424], [7.504, 2.191, 9.541], [2.364, 1.823, 11.814], [0.085, 3.268, 6.195], [4.819, 7.987, 13.248], [4.994, 3.943, 10.688], [8.351, 9.051, 7.439], [9.152, 0.88, 8.024], [5.559, 10.349, 6.816], [3.782, 2.311, 12.467], [8.443, 6.19, 10.111], [2.138, 6.81, 7.458], [10.357, 9.573, 12.326], [9.81, 9.474, 9.732], [6.192, 1.791, 11.775], [1.264, 2.626, 12.665], [9.245, 4.48, 8.167], [2.243, 1.184, 7.849], [7.773, 6.522, 7.534], [7.918, 6.955, 11.462], [2.107, 6.366, 11.4], [9.147, 3.828, 6.658], [1.614, 5.299, 5.4], [5.146, 3.019, 11.987], [8.038, 7.598, 5.197], [1.598, 0.23, 5.447], [6.657, 4.666, 8.794], [1.607, 3.85, 6.205], [4.051, 5.562, 8.716], [10.165, 6.702, 6.563], [6.602, 9.758, 5.676], [7.175, 1.122, 10.715], [1.216, 6.734, 6.123], [-0.02, 4.178, 14.342], [3.717, 6.284, 11.585], [5.077, 9.758, 9.605], [2.69, 1.112, 6.28], [4.886, 7.405, 11.736], [1.385, 5.33, 12.413], [9.212, 9.686, 11.216], [4.654, 8.568, 10.607], [1.47, 9.337, 12.481], [8.066, 5.465, 8.714], [4.353, 2.919, 8.494], [8.537, 0.64, 11.427], [8.619, 6.443, 6.161], [5.19, 9.317, 8.048], [2.451, 5.576, 8.471], [8.099, 9.102, 5.827], [4.948, 3.653, 21.913], [3.478, 7.154, 23.3], [2.182, 1.907, 23.676], [8.733, 5.441, 19.667], [4.624, 8.903, 23.726], [6.21, 5.406, 19.988], [9.079, 0.245, 17.934], [7.477, 3.655, 21.723], [8.779, 8.882, 19.733], [6.064, 5.403, 22.204], [0.814, 1.907, 22.201], [9.848, 8.911, 15.826], [0.238, 1.937, 16.059], [9.076, 3.313, 17.748], [0.815, 8.905, 22.198], [9.162, 3.549, 15.741], [9.876, 1.903, 23.727], [2.214, -0.067, 19.598], [5.811, 7.241, 18.135], [2.183, 8.908, 23.673], [2.181, 5.41, 23.674], [3.478, 0.154, 23.303], [7.874, 3.699, 19.514], [1.286, 1.862, 19.998], [2.226, 3.872, 19.565], [1.306, 3.374, 17.925], [8.509, 7.453, 17.732], [3.962, 0.463, 18.753], [5.105, 9.11, 18.582], [2.228, 7.155, 21.716], [0.929, 8.92, 20.097], [4.623, 5.403, 23.726], [8.714, 6.444, 12.772], [7.432, 5.406, 23.68], [6.45, 3.661, 17.964], [5.29, 1.92, 18.274], [-0.302, 3.656, 21.914], [3.363, 8.61, 19.347], [-0.301, 7.156, 21.913], [9.876, 8.905, 23.726], [8.729, 7.155, 23.306], [6.252, 8.998, 20.1], [8.998, 1.932, 19.87], [5.063, 5.229, 18.276], [8.31, 5.505, 15.905], [9.993, 8.806, 17.922], [3.477, 3.653, 23.304], [7.478, 0.155, 21.721], [7.602, 4.67, 14.928], [7.434, 1.907, 23.681], [7.479, 7.154, 21.722], [-0.1, 1.823, 18.313], [1.011, 5.387, 20.125], [6.065, 1.906, 22.206], [3.259, 5.701, 18.973], [6.389, 1.884, 20.015], [4.076, 3.364, 18.956], [2.228, 0.156, 21.717], [4.95, 0.156, 21.914], [8.73, 0.154, 23.304], [-0.301, 0.155, 21.91], [0.813, 5.407, 22.2], [1.902, 7.12, 19.506], [4.624, 1.904, 23.73], [6.066, 8.905, 22.203], [7.847, 0.198, 19.598], [4.952, 7.154, 21.913], [8.728, 3.654, 23.307], [7.433, 8.908, 23.679], [7.666, 7.077, 19.527], [2.225, 3.656, 21.719], [9.875, 5.406, 23.728], [7.857, 4.034, 12.55], [5.783, 3.343, 15.298], [6.413, 0.129, 18.016], [7.953, 2.069, 15.124], [1.115, 0.087, 17.971], [7.077, 8.058, 16.08], [0.782, 0.165, 15.102], [2.419, 2.356, 16.206], [7.558, 0.067, 15.451], [9.688, 3.889, 11.77], [0.959, 7.483, 17.872], [9.435, 7.533, 14.372], [4.701, 5.375, 16.273], [4.453, 2.037, 16.34], [2.176, 0.206, 11.903], [4.758, 6.652, 14.744]]}, "run_times": ["melt and quench of 2 cells with the learned potential PET-MAD, 64 runs (160 atoms): 2,447 to 7,797 s each on 4 vCPUs (AMD EPYC, Intel Xeon).", "r²SCAN relaxation, 121 runs (160 atoms): 114 to 1,939 s each on 16 vCPUs (AMD EPYC, Intel Xeon).", "HSE06 single point, 3 runs (160 atoms): 553 to 1,151 s each on 16 vCPUs (AMD EPYC, Intel Xeon)."]}